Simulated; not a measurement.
{"formula": "C7H15NaO7Te", "space_group": "P2_1", "property": "relaxed structure and formation energy", "method": {"name": "r²SCAN+rVV10", "program": "dft", "known_error": "On molecular and organic crystals with hydrogen in our tests, none with a Hubbard U, it put 14 formation energies 0.1 eV per atom below their measured enthalpies, and made volumes 5% too small, on average. Its competing phases and elements may have used any of our builds. Put on one zero, their energies agreed within 0.13 meV per atom in nine of ten, but about one magnetic run in fifty ended in another state."}, "notes": ["The values with spin–orbit coupling rest on a further run, with no atom moved. All the others leave it out.", "The hull is built from a list of measured and predicted phases of these elements, in the same method. Most of those were relaxed by a learned potential and then loosely by DFT, which in a few left the potential's cell as it was.", "The formation energy leaves out zero-point energy, which matters with so much hydrogen.", "An organic compound can lie far above the hull and still keep, since its bonds change only over high barriers.", "The groups are judged by their atoms' distances, and leave out bonds to metals.", "A label such as H1 counts that element's sites, in the structure's order.", "Our list of phases has no other structure of this formula, so none was compared.", "The gap in r²SCAN+rVV10 is typically 20 to 30% too narrow, by our tests."], "structure": {"cell": {"a": 6.781, "b": 4.931, "c": 17.009, "beta": 94.86}, "sites": [["Na", "2a", 0.1574, -0.013, 0.0115], ["H", "2a", 0.0121, 0.6125, 0.4601], ["H", "2a", 0.027, 0.6559, 0.8608], ["H", "2a", 0.0722, 0.3077, 0.4109], ["H", "2a", 0.0621, 0.0704, 0.6426], ["H", "2a", 0.0907, 0.9029, 0.1793], ["H", "2a", 0.0906, 0.025, 0.835], ["H", "2a", 0.1228, 0.6797, 0.7054], ["H", "2a", 0.2652, 0.4818, 0.0661], ["H", "2a", 0.2945, 0.4872, 0.9767], ["H", "2a", 0.3177, 0.9589, 0.8607], ["H", "2a", 0.2944, 0.7523, 0.4012], ["H", "2a", 0.3023, 0.3205, 0.7799], ["H", "2a", 0.4755, 0.1111, 0.4767], ["H", "2a", 0.4742, 0.8215, 0.1074], ["H", "2a", 0.4725, 0.1412, 0.1062], ["C", "2a", 0.039, 0.9682, 0.5856], ["C", "2a", 0.2495, 0.5869, 0.6813], ["C", "2a", 0.3108, 0.6667, 0.6084], ["C", "2a", 0.3529, 0.3818, 0.7238], ["C", "2a", 0.4224, 0.8435, 0.3774], ["C", "2a", 0.4773, 0.5464, 0.5796], ["C", "2a", 0.4833, 0.7588, 0.3049], ["O", "2a", 0.0842, 0.6288, 0.2312], ["O", "2a", 0.1015, 0.0642, 0.1445], ["O", "2a", 0.1829, 0.9465, 0.8775], ["O", "2a", 0.1903, 0.487, 0.0138], ["O", "2a", 0.2187, 0.8578, 0.5613], ["O", "2a", 0.4334, 0.4885, 0.1489], ["O", "2a", 0.4909, 0.9804, 0.0737], ["Te", "2a", 0.3207, 0.4378, 0.245]], "relaxed_in": "r²SCAN+rVV10", "before_relaxation": {"source": "a measured one from the Crystallography Open Database", "space_group": "P2_1", "cell": {"a": 6.854, "b": 5.084, "c": 17.21, "beta": 95.33}, "sites": [["Na", "2a", 0.1568, 0, 0.0125], ["H", "2a", 0.0127, 0.587, 0.4549], ["H", "2a", 0.0201, 0.636, 0.8402], ["H", "2a", 0.0526, 0.3217, 0.4089], ["H", "2a", 0.0702, 0.055, 0.6347], ["H", "2a", 0.0832, 0.8781, 0.1417], ["H", "2a", 0.0965, 0.034, 0.8388], ["H", "2a", 0.1362, 0.6545, 0.6974], ["H", "2a", 0.2629, 0.5068, 0.0655], ["H", "2a", 0.2788, 0.4302, 0.9815], ["H", "2a", 0.3026, 0.928, 0.8601], ["H", "2a", 0.3046, 0.7868, 0.3944], ["H", "2a", 0.3073, 0.3282, 0.7691], ["H", "2a", 0.4777, 0.1085, 0.4668], ["H", "2a", 0.4826, 0.8215, 0.0935], ["H", "2a", 0.4889, 0.1058, 0.1209], ["C", "2a", 0.0421, 0.9624, 0.5849], ["C", "2a", 0.2496, 0.5792, 0.6785], ["C", "2a", 0.3114, 0.6656, 0.6086], ["C", "2a", 0.351, 0.3852, 0.7211], ["C", "2a", 0.4192, 0.8602, 0.3759], ["C", "2a", 0.4791, 0.5522, 0.5813], ["C", "2a", 0.4822, 0.7719, 0.3059], ["O", "2a", 0.089, 0.6321, 0.2302], ["O", "2a", 0.0978, 0.0636, 0.1445], ["O", "2a", 0.1828, 0.9669, 0.8796], ["O", "2a", 0.1914, 0.5001, 0.0152], ["O", "2a", 0.2198, 0.8524, 0.5611], ["O", "2a", 0.4352, 0.505, 0.1506], ["O", "2a", 0.4906, 0.9969, 0.0758], ["Te", "2a", 0.3259, 0.4679, 0.2455]]}}, "values": {"formation_energy_eV_per_atom": -0.637, "energy_above_hull_meV_per_atom": 161, "cohesive_energy_eV_per_atom": 4.27, "band_gap_eV": 3.59, "gap_is_direct": false, "least_direct_gap_eV": 3.83, "density_g_per_cm3": 2.12, "volume_Å3_per_atom": 9.14, "magnetic_order": "none", "formation_energy_with_spin_orbit_eV_per_atom": -0.635, "band_gap_with_spin_orbit_eV": 3.59, "least_direct_gap_with_spin_orbit_eV": 3.83, "covalent_groups_of_non_metals_per_formula_unit": {"C7H7O3Te": 1, "H2O": 4}, "dimensions_of_bonding": 1, "is_polar": true, "nearest_neighbours_Å": {"H–O": 0.98, "H–C": 1.08, "C–O": 1.35, "C–C": 1.38, "O–Te": 1.86, "Na–O": 2.31}, "neighbours": {"Na": "6 O at 2.31 to 2.48 Å [NaO₆ octahedron, angles 79 to 107°]", "H1, H3, H4, H7, H11, H12 and H13": "1 C at 1.08 to 1.10 Å", "H2, H9, H14 and H15": "1 O at 0.98 to 0.99 Å, facing 1 O at 1.75 to 1.89 Å (O–H···O 153 to 170°)", "H5, H6, H8 and H10": "1 O at 0.98 to 1.00 Å, facing 1 O at 1.62 to 1.74 Å (O–H···O 168 to 175°)", "C1": "3 H (2 at 1.09 and 1 at 1.10 Å) and 1 O at 1.43 Å", "C2, C4, C5 and C6": "1 H at 1.08 to 1.09 Å and 2 C at 1.38 to 1.40 Å (C–C–C 119 to 121°)", "C3": "1 O at 1.35 Å and 2 C at 1.40 Å", "C7": "2 C at 1.39 and 1.40 Å (119° apart) and 1 Te at 2.14 Å", "O1": "2 H at 1.62 and 1.65 Å (bonded to other atoms) and 1 Te at 1.86 Å", "O2, O3 and O7": "2 H at 0.98 to 1.00 Å (107 to 108° apart) and 1 Na at 2.31 to 2.41 Å", "O4": "2 H at 0.99 Å (104° apart) and 3 Na (1 at 2.36 and 2 at 2.48 Å)", "O5": "2 C at 1.35 and 1.43 Å (117° apart)", "O6": "2 H at 1.72 and 1.74 Å (bonded to other atoms) and 1 Te at 1.88 Å", "Te": "2 O at 1.86 and 1.88 Å (104° apart) and 1 C at 2.14 Å"}, "shortest_distances_of_other_pairs_Å": {"Na–Na": 3.26}, "lowest_mixture_of_other_formulas": [{"formula": "Na2CO3·10H2O", "space_group": "Cc", "share_of_atoms": 0.581, "formation_energy_eV_per_atom": -1.212, "structure_is_from": "the Materials Project"}, {"formula": "C", "share_of_atoms": 0.177}, {"formula": "CH4", "space_group": "I-43m", "share_of_atoms": 0.161, "formation_energy_eV_per_atom": -0.258, "structure_is_from": "the Materials Project"}, {"formula": "H2O", "space_group": "R-3", "share_of_atoms": 0.048, "formation_energy_eV_per_atom": -1.067, "structure_is_from": "the Materials Project"}, {"formula": "Te", "share_of_atoms": 0.032}], "energy_above_that_mixture_meV_per_atom": 161}, "measured": ["Measured at 173 K: a = 6.854 Å, b = 5.084 Å, c = 17.210 Å and β = 95.33° (Beckmann et al., Organometallics, 2012; COD 4078128). The relaxed volume is 5.1% smaller. In the measured cell, the relaxed fractional coordinates put every atom but H within 0.12 Å of its measured place, and every H within 0.67 Å. A measured place of H is often rough, above all where it was found with X-rays, which hardly see H and put it too near the atom that it is bonded to."], "notes_on_the_results": {"notes": ["DFT reaches this structure both by itself and after a learned potential has taken the relaxation's first steps. No distortion of lower symmetry was looked for, except any that an order of spins or orbitals brings, so the crystal may be unstable against one.", "Its volume ends 5% smaller than in the measured structure from which it began. The calculation leaves out thermal and zero-point expansion.", "Through its 6 O, Na shares edges with 2 Na, and corners with 2 Na (Na–O–Na 170°). That count leaves out C and Te.", "The strongest bonds, judged by their lengths, form chains and separate C₇H₇O₃Te groups, and the shortest contact between those is H–O at 1.62 Å. Between atoms other than H it is O–O at 2.61 Å.", "The formation energy is relative to bcc Na, H₂ molecules, graphite, O₂ molecules and trigonal Te.", "No moments survive from a start with parallel spins.", "The band gap is indirect, from the zone-boundary point k = (0, 0.5, 0) to the zone-boundary point k = (0.5, 0, 0). The least direct gap lies at the zone-boundary point k = (0.5, 0, 0). Here k is in the reciprocal axes of the conventional cell."]}, "run_times": {"relaxation_and_ground_state": ["The learned potential PET-MAD, first guess at the structure, which DFT may not use (62 atoms): 39 s on 4 vCPUs (AMD EPYC).", "r²SCAN+rVV10 single point, 3 runs (62 atoms): from 9 s (12 k-points) to 49 s (18 k-points, spin-polarised) on 16 vCPUs, summing to 77 s.", "r²SCAN+rVV10 relaxation, 3 runs (62 atoms): from 30 s (12 k-points, 11 steps) to 45 s (18 k-points, 13 steps) on 16 vCPUs (AMD EPYC), summing to 1.9 min.", "r²SCAN+rVV10 single point with band energies, 3 runs (62 atoms, 18 k-points): from 20 s (bands at 22 k-points) to 37 s (bands at 51 k-points) on 16 vCPUs (AMD EPYC), summing to 87 s.", "r²SCAN+rVV10+SOC single point with band energies (62 atoms, 12 k-points, bands at 13 k-points): 57 s on 16 vCPUs (AMD EPYC).", "Together these used 92 vCPU-minutes."]}}